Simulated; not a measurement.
{"molecule": "Sc(MeCp)", "what": "The cross section and rate for the ionisation of (methylcyclopentadienyl)scandium by electrons, with its polarisability, in the gas", "formula": "C6H7Sc", "ligands": {"MeCp": "methylcyclopentadienyl"}, "about": "Each species is calculated as one molecule in vacuum, in its lowest form found. Molecules are chosen to fill series, and some have never been made.", "series": ["The ions of M(MeCp), in the gas", "The ions of ScX, in the gas", "The ions of Sc(MeCp)ₙ, in the gas"], "method": {"structure": "The lowest form found of the neutral, a triplet, from starts that the learned potential OrbMol-v2 proposed. It was relaxed in ωB97X-D3(BJ), in PySCF.", "cross_section": "The binary-encounter-Bethe (BEB) model of Kim and Rudd (Phys. Rev. A 50, 3954), a formula with no fitted constant, on the binding and kinetic energies of Hartree–Fock orbitals from PySCF 2.15.1. Those are in def2-TZVP. The level with the largest share (98%) of the orbital that ωB97X-D3(BJ)'s ion lacks is moved to ωB97M-V's vertical ionisation energy, as is any that lies above that, and the others keep Hartree–Fock's energies, which are often too deep. The rates depend strongly on those levels, so they're rougher than the peak. It's the total over all the ions that a collision gives, but leaves out excitation followed by autoionisation. Orbitals of like energies are listed together. Atoms beyond Ne have that basis uncontracted, and SBKJC core potentials, after Huo and Kim (Chem. Phys. Lett. 319, 576). Ionisation from those cores is left out.", "on_G₀W₀'s_levels": "The same sum, on ωB97X-D3(BJ)'s orbitals in that basis, with their binding energies from PySCF's G₀W₀ (density-fitted, by analytic continuation), and with no level moved. Each estimates a band of the photoelectron spectrum, without spin–orbit coupling, though beyond about 20 eV a real band often breaks up into satellites. Levels that DFT puts deeper than 40 eV only keep DFT's energies, and are marked so. A level's make-up is Löwdin's, in the free atoms' orbitals. Each spin has levels of its own, which only roughly stand for the ion's multiplets.", "dipole_and_polarisability": "ωB97M-V without its VV10 term, in PySCF, with all electrons in x2c-TZVPPall and diffuse functions. The polarisability is the electronic part alone, from the dipole in small static fields."}, "checks_against_measurements": ["On 1 measured peak cross section of a transition metal's compound, BEB on Hartree–Fock's levels is off by 0.30 Å² (2.0%), but that is too few to judge. BEB on G₀W₀'s levels is off by 9.7%.", "The rates, and the cross sections away from the peak, aren't checked.", "On 23 measured first photoelectron bands of transition metals' compounds (mostly closed shells), G₀W₀ is off by a mean of 0.25 eV (2.6%) and at most 0.7 eV, which passes the limit of 5% that was set beforehand. Their deeper levels aren't checked.", "On 16 measured polarisabilities (of hydrides, halides, three metallocenes and OsO4), ωB97M-V is off by a mean of 0.31 Å³ (3.6%), which passes the limit of 6% that was set beforehand, as do its trends. It had no case like this one, so this counts as unchecked."], "vertical_ionisation_energy_eV": {"ωB97M-V": 5.29, "PBE0-D3(BJ)": 5.42, "r²SCAN-D4": 5.44, "B2GP-PLYP-D3(BJ)": 5.41, "CCSD(T)": 5.5}, "Hartree–Fock_orbitals_[binding_eV,kinetic_eV,electrons]": [[5.5, 7.6, 1, "moved to the ionisation energy"], [8.0, 73.6, 1], [8.7, 30.8, 2], [9.0, 29.6, 2], [13.6, 35.6, 2], [13.9, 28.0, 2], [14.0, 37.3, 2], [14.8, 34.9, 4], [15.8, 28.3, 2], [15.9, 24.6, 2], [18.5, 30.6, 2], [19.6, 33.0, 2], [20.3, 34.9, 2], [24.5, 39.3, 2], [26.1, 41.0, 2], [27.7, 37.9, 2], [31.8, 39.0, 2], [40.5, 56.3, 2], [42.1, 55.4, 2], [43.2, 56.0, 2], [68.6, 32.0, 1], [70.2, 32.0, 1], [305.6, 435.9, 12]], "BEB_cross_section_Å²": {"8 eV": 1.71, "10 eV": 3.14, "12 eV": 4.58, "15 eV": 6.41, "20 eV": 9.8, "30 eV": 14.4, "50 eV": 17.8, "70 eV": 18.2, "100 eV": 17.3, "200 eV": 13.5, "500 eV": 7.81, "1000 eV": 4.72}, "its_peak": {"eV": 66, "Å²": 18.2}, "BEB_rate_coefficient_for_Maxwellian_electrons_m³_per_s": {"kT = 2 eV": {"value": 4.1e-15, "with_the_methods'_highest_and_lowest_ionisation_energies": [3.6e-15, 4.1e-15]}, "kT = 3 eV": {"value": 1.5e-14, "with_the_methods'_highest_and_lowest_ionisation_energies": [1.3e-14, 1.5e-14]}, "kT = 5 eV": {"value": 5.1e-14, "with_the_methods'_highest_and_lowest_ionisation_energies": [4.8e-14, 5.1e-14]}, "kT = 10 eV": {"value": 1.7e-13, "with_the_methods'_highest_and_lowest_ionisation_energies": [1.7e-13, 1.7e-13]}}, "on_G₀W₀'s_levels": {"G₀W₀_levels_[binding_eV,kinetic_eV,electrons,make-up]": [[5.7, 9.2, 1, "86% Sc 4s"], [5.8, 72.3, 1, "81% Sc 3d"], [8.6, 33.6, 2, "86% C 2p"], [8.8, 32.3, 2, "90% C 2p"], [12.5, 36.4, 2, "73% C 2p, 25% H 1s"], [12.8, 28.1, 2, "80% C 2p"], [12.8, 39.1, 2, "87% C 2p"], [13.5, 35.7, 4, "73% C 2p, 24% H 1s"], [14.7, 25.1, 2, "74% C 2p, 20% H 1s"], [14.7, 28.8, 2, "61% C 2p, 33% H 1s"], [16.7, 32.5, 2, "62% C 2p, 21% H 1s"], [17.6, 32.5, 2, "53% C 2p, 25% H 1s"], [18.0, 35.6, 2, "52% C 2p, 23% C 2s"], [21.3, 40.3, 2, "46% C 2s, 29% C 2p"], [22.3, 41.7, 2, "54% C 2s, 29% C 2p"], [23.8, 38.5, 2, "56% C 2s, 23% C 2p"], [26.8, 39.6, 2, "64% C 2s, 22% C 2p"], [36.4, 56.0, 2, "99% Sc 3p"], [37.8, 55.6, 4, "98% Sc 3p"], [60.2, 31.9, 2, "98% Sc 3s", "DFT's"], [279.6, 435.4, 12, "99% C 1s", "DFT's"]], "BEB_cross_section_Å²": {"8 eV": 1.47, "10 eV": 2.94, "12 eV": 4.38, "15 eV": 6.73, "20 eV": 10.8, "30 eV": 16.1, "50 eV": 19.9, "70 eV": 20.4, "100 eV": 19.4, "200 eV": 15.0, "500 eV": 8.68, "1000 eV": 5.24}, "its_peak": {"eV": 66, "Å²": 20.4}, "BEB_rate_coefficient_for_Maxwellian_electrons_m³_per_s": {"kT = 2 eV": 3.6e-15, "kT = 3 eV": 1.4e-14, "kT = 5 eV": 5.3e-14, "kT = 10 eV": 1.9e-13}, "agreement": "Its first level, at 5.67 eV, is 7% above ωB97M-V's vertical ionisation energy. Its peak is 12% above that on Hartree–Fock's levels, and its rate at kT = 3 eV is 5% below theirs."}, "in_ωB97M-V": {"dipole_moment_D": 0.34, "mean_polarisability_Å³": 26.1}, "atoms_in_ωB97X-D3(BJ)_Å": "Sc 0.000 0.000 0.000; C 0.668 2.340 -0.195; C 0.355 2.155 1.175; C -0.737 2.851 1.941; C 1.270 1.204 1.696; C 2.156 0.808 0.653; C 1.782 1.515 -0.523; H 0.141 3.009 -0.877; H -1.124 2.219 2.756; H -1.580 3.119 1.286; H -0.361 3.783 2.394; H 1.290 0.846 2.727; H 2.988 0.110 0.749; H 2.273 1.457 -1.494", "run_times": ["ωB97X-D3(BJ) relaxations of a neutral species, with its vibrations, and its single points in four functionals and with spin–orbit coupling, and its ions at that structure, its Hartree–Fock orbitals and its dipole in small fields, in PySCF (14 atoms): 1,493 s on 8 vCPUs (AMD EPYC).", "ωB97X-D3(BJ) single points of a neutral and its cation, with the neutral's Hartree–Fock orbitals and G0W0 levels, in PySCF (14 atoms): 209 s on 4 vCPUs (AMD EPYC)."]}